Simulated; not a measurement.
{"material": "amorphous SiO₂/largely crystalline HfO₂ with an oxide layer of 75% Tb and 25% Y", "family": "dipole layers between amorphous silica and largely crystalline hafnia", "design": {"dopant": "Tb", "codopant": "Y", "share": 25}, "added_cations_1e14_per_cm2": {"Tb": 5.44, "Y": 1.81}, "method": "Learned potentials made this structure. NEP89 quenched the two films, and PET-MAD relaxed them, and then, with every mass set to 25 u, melted the middle of the stack at 5000 K, held it at 3200 K for 4.5 ps, cooled it to 1400 K in 9 ps and then to 100 K, and relaxed it. r²SCAN in our DFT code at 500 eV (PAW, Γ point, dipole correction) then relaxed it for up to 12 steps, towards 0.12 eV/Å. Atoms tagged 0 stayed where the potentials put them, and those tagged 2 moved as one body. The undoped stacks' and crystalline oxides' values were calculated beforehand in our DFT code, with the same PAW files. A threshold shift is the vacuum step of a blank, which is the same stack with a layer of HfO₂, less this stack's. The learned potential is poor for open 4f shells, so it melted Y in place of Tb, and only the DFT relaxation tells the two apart. There Tb is trivalent, with its 4f electrons held in the core, so their levels are left out of the gap.", "check_against_measurements": "This method missed its check: for six elements, differences between mean shifts were 0.32 V off, where 0.25 was allowed and predicting no change gives 0.44. That supports a large change's direction, and not its size. The other quantities are unchecked. No measured shift was compared for Tb. Measured with Y alone, in other stacks: −0.14 V for 0.1 nm of its oxide, and −0.22 V for 0.7 nm (Zheng et al., IEEE Transactions on Electron Devices, 2022).", "limits": "There is no silicon channel, gate metal or fixed charge, and the layer was put at the interface by hand. The potentials have no explicit long-range electrostatics. PET-MAD's energies favour large dipoles more than r²SCAN's do, so it probably exaggerates differences between layers. The slab's free faces can set its gap. The melt's height is fixed by an assumed volume for each oxide, which the added thickness mostly repeats.", "note": "This is one small glass. Its step scatters from glass to glass by 0.6 to 1.2 V, depending on the layer, so only the mean of many is a prediction. A state's shares are as our DFT code divides it among the atoms, and another division would give other shares.", "caution": "Some of these results are doubtful; see the notes after them.", "zero_of_the_shifts": "The blank only adds HfO₂ to HfO₂, which should shift nothing, yet its vacuum step lies 0.26 ± 0.05 V from that of the stack with no layer, for an unknown cause. So the zero of these shifts is unsure by about that much, and those from the blank were mostly more negative than the measured ones.", "threshold_shift_of_all_cells_V": {"mean": -0.45, "standard_error": 0.07, "cells": 126, "mean_from_the_stack_with_no_layer": -0.193}, "r2SCAN": {"vacuum_step_hafnia_less_silica_eV": -1.188, "slab_gap_eV": 4.209, "highest_filled_state_shares": {"O": 0.95, "Si": 0.02, "Hf": 0.0, "Tb": 0.01, "Y": 0.01}, "lowest_empty_state_shares": {"O": 0.4, "Si": 0.0, "Hf": 0.6, "Tb": 0.01, "Y": 0.0}, "threshold_shift_V": -0.23, "largest_force_left_eV_per_angstrom": 0.11, "dopants": {"Tb": {"effective_coordination_number": 6.05, "oxygen_bond_angstrom": 2.32, "share_of_its_oxygens_on_Si": 0.44, "share_of_its_oxygens_on_Hf": 0.68}, "Y": {"effective_coordination_number": 5.03, "oxygen_bond_angstrom": 2.242, "share_of_its_oxygens_on_Si": 0.73, "share_of_its_oxygens_on_Hf": 0.27}}, "Si_O_Si_bridges": 39, "oxygens_on_one_Si": 18, "O_O_bonds": 0}, "structure_from_the_learned_potentials": {"cell_angstrom": [10.5, 10.5, 29.0], "elements": "O O O O O O Si O O O O O Si Si O O Si O O Si O O Si Si O O O Si O Si Si O O O O O Si O O O Si O O Si Si Si O Si Si Si Si Si O O Si Si O O O O O Si O O Si O O O O O O O Hf O Hf Hf O Hf Hf Hf O Hf O O O O O O O Hf Hf O Hf Hf O O O O Hf O O O Hf O O O O Hf O O O O O Hf O O O Hf Hf Hf O Hf O O O Hf Hf O O O O O O O O O O Hf Hf O O O Hf O Tb Y O O Tb O O Tb O O O Tb O O O O Tb Y Tb O", "tags": "11011101000011110100001111110101011001101010001011111001111110011000000121112121222212212121211121221121211211122111211112222122112212222121112211111111111111111111", "positions_angstrom": [[0.841, 2.27, 14.967], [3.352, 0.665, 10.767], [5.738, 10.232, 6.113], [1.389, 0.157, 12.407], [0.359, 7.647, 11.956], [5.005, 2.293, 9.554], [6.43, 6.566, 7.341], [9.388, 5.776, 11.013], [1.25, 0.537, 7.226], [0.655, 1.933, 5.106], [3.642, 8.702, 6.551], [6.142, 5.999, 8.863], [7.717, 2.37, 12.773], [5.158, 6.896, 9.857], [10.055, 1.362, 8.953], [6.168, 0.06, 9.957], [0.728, 7.141, 7.742], [2.347, 2.099, 9.04], [9.621, 7.134, 5.196], [8.644, 1.46, 8.08], [10.139, 5.967, 7.5], [3.02, 0.403, 5.433], [3.8, 5.921, 12.611], [9.739, 9.686, 15.861], [8.711, 6.125, 13.672], [9.152, 1.647, 13.236], [2.75, 6.819, 13.466], [0.33, 6.557, 10.74], [0.461, 9.756, 5.0], [6.552, 9.434, 11.11], [0.999, 1.764, 8.263], [4.365, 6.214, 11.123], [2.16, 6.698, 7.09], [0.688, 7.318, 9.365], [7.026, 1.935, 11.413], [4.944, 6.432, 6.627], [1.363, 0.512, 5.61], [7.576, 2.301, 8.96], [2.785, 0.604, 17.656], [7.773, 0.113, 7.854], [3.735, 1.29, 9.316], [8.379, 9.39, 5.684], [8.596, 8.86, 16.613], [7.14, 9.61, 6.741], [4.124, 10.233, 6.49], [3.674, 7.267, 7.262], [1.558, 2.623, 11.634], [10.28, 2.947, 6.09], [0.588, 6.117, 16.968], [9.15, 5.122, 12.493], [2.459, 1.263, 12.031], [9.781, 2.113, 14.788], [1.427, 5.321, 10.82], [0.056, 8.493, 7.147], [9.87, 8.713, 5.694], [6.455, 1.648, 9.938], [1.205, 4.693, 17.206], [6.404, 10.119, 15.488], [1.73, 7.159, 16.224], [4.988, 5.612, 13.658], [8.772, 3.251, 15.33], [9.252, 5.818, 6.143], [8.962, 2.128, 6.628], [6.123, 8.024, 10.424], [1.537, 4.182, 11.975], [9.746, 4.379, 5.5], [3.961, 7.389, 8.857], [6.796, 8.162, 7.404], [7.65, 5.815, 6.549], [4.055, 0.388, 7.984], [0.745, 3.134, 7.406], [3.536, 1.636, 13.221], [5.207, 6.719, 22.469], [9.875, 9.608, 19.469], [7.157, 2.898, 19.863], [6.63, 8.758, 16.884], [5.206, 2.835, 23.943], [6.83, 10.056, 19.991], [3.456, 4.131, 23.573], [2.55, 9.161, 16.838], [1.707, 2.835, 23.945], [6.958, 9.382, 23.57], [10.457, 0.352, 22.184], [6.956, 2.881, 21.988], [4.228, 5.887, 17.952], [5.209, 8.087, 23.94], [5.206, 0.027, 23.995], [4.918, 9.62, 20.178], [3.455, 2.88, 21.988], [7.817, 5.597, 15.612], [3.457, 9.381, 23.57], [5.882, 4.499, 19.642], [6.954, 4.131, 23.573], [0.082, 3.147, 19.863], [6.966, 8.228, 18.922], [4.289, 8.541, 17.696], [3.457, 0.353, 22.181], [8.8, 6.83, 20.384], [8.705, 6.717, 22.47], [10.46, 8.132, 21.984], [5.559, 1.488, 20.182], [1.985, 6.931, 20.37], [10.457, 9.379, 23.572], [1.374, 1.432, 20.353], [3.458, 5.604, 22.183], [10.157, 8.992, 14.439], [4.794, 1.768, 16.152], [1.706, 6.717, 22.468], [0.284, 2.103, 18.095], [9.886, 6.049, 15.856], [8.764, 4.051, 19.773], [8.707, 8.086, 23.941], [8.706, 0.028, 24.0], [7.07, 6.269, 19.518], [6.518, 2.652, 17.944], [1.496, 4.338, 19.977], [10.458, 2.879, 21.991], [0.822, 0.298, 18.832], [0.103, 7.816, 19.86], [4.691, 1.277, 18.19], [6.466, 0.099, 18.064], [5.208, 1.468, 22.47], [3.458, 8.13, 21.986], [1.706, 5.277, 23.996], [5.206, 5.277, 23.997], [5.308, 4.322, 17.4], [1.706, 1.467, 22.472], [8.708, 2.836, 23.945], [3.853, 3.109, 18.375], [5.1, 6.753, 20.369], [8.703, 5.277, 23.999], [6.955, 5.603, 22.183], [1.928, 8.989, 18.961], [6.96, 8.132, 21.985], [1.706, 8.086, 23.939], [6.959, 0.355, 22.182], [1.708, 0.026, 23.998], [3.728, 8.146, 19.731], [10.456, 4.131, 23.574], [3.71, 4.347, 15.844], [6.364, 4.204, 15.606], [8.345, 1.263, 20.308], [8.709, 1.468, 22.473], [10.454, 5.603, 22.185], [3.52, 4.815, 19.929], [9.996, 9.752, 12.33], [0.578, 9.878, 16.768], [6.364, 7.086, 15.715], [7.098, 1.719, 16.034], [9.199, 0.736, 15.6], [7.283, 5.581, 17.641], [4.037, 6.621, 15.533], [6.542, 2.084, 13.862], [3.031, 4.423, 12.618], [0.242, 4.652, 12.949], [4.791, 10.44, 14.086], [5.657, 9.618, 12.425], [10.451, 6.845, 18.214], [3.521, 8.998, 15.159], [8.134, 9.522, 11.4], [2.052, 2.864, 16.711], [4.684, 3.417, 14.16], [0.549, 6.96, 14.097], [8.097, 3.921, 12.496]]}, "structure_after_r2SCAN": {"cell_angstrom": [10.5, 10.5, 29.0], "elements": "O O O O O O Si O O O O O Si Si O O Si O O Si O O Si Si O O O Si O Si Si O O O O O Si O O O Si O O Si Si Si O Si Si Si Si Si O O Si Si O O O O O Si O O Si O O O O O O O Hf O Hf Hf O Hf Hf Hf O Hf O O O O O O O Hf Hf O Hf Hf O O O O Hf O O O Hf O O O O Hf O O O O O Hf O O O Hf Hf Hf O Hf O O O Hf Hf O O O O O O O O O O Hf Hf O O O Hf O Tb Y O O Tb O O Tb O O O Tb O O O O Tb Y Tb O", "tags": "11011101000011110100001111110101011001101010001011111001111110011000000121112121222212212121211121221121211211122111211112222122112212222121112211111111111111111111", "positions_angstrom": [[1.162, 2.308, 14.863], [3.436, 0.629, 10.762], [5.738, 10.232, 6.113], [1.552, 0.179, 12.486], [0.596, 7.631, 11.943], [5.032, 2.298, 9.578], [6.43, 6.566, 7.341], [9.595, 5.754, 11.024], [1.25, 0.537, 7.226], [0.655, 1.933, 5.106], [3.642, 8.702, 6.551], [6.142, 5.999, 8.863], [7.952, 2.37, 12.744], [5.207, 6.949, 9.834], [10.055, 1.363, 8.95], [6.291, 0.111, 10.004], [0.728, 7.141, 7.742], [2.352, 2.072, 9.047], [9.621, 7.134, 5.196], [8.644, 1.46, 8.08], [10.139, 5.967, 7.5], [3.02, 0.403, 5.433], [4.041, 5.916, 12.624], [10.109, 9.689, 15.828], [8.997, 6.136, 13.691], [9.396, 1.642, 13.175], [3.04, 6.819, 13.509], [0.524, 6.539, 10.739], [0.461, 9.756, 5.0], [6.738, 9.436, 11.074], [0.999, 1.764, 8.263], [4.508, 6.247, 11.124], [2.16, 6.698, 7.09], [0.763, 7.313, 9.353], [7.164, 2.039, 11.396], [4.944, 6.432, 6.627], [1.363, 0.512, 5.61], [7.584, 2.333, 8.925], [3.165, 0.551, 17.645], [7.773, 0.113, 7.854], [3.762, 1.29, 9.318], [8.379, 9.39, 5.684], [8.98, 8.866, 16.604], [7.14, 9.61, 6.741], [4.124, 10.233, 6.49], [3.674, 7.267, 7.262], [1.782, 2.628, 11.646], [10.28, 2.947, 6.09], [0.967, 6.054, 16.955], [9.396, 5.122, 12.513], [2.642, 1.258, 12.076], [10.103, 2.11, 14.705], [1.636, 5.315, 10.796], [0.056, 8.493, 7.147], [9.87, 8.713, 5.694], [6.507, 1.701, 9.963], [1.603, 4.637, 17.185], [6.788, 10.078, 15.452], [2.086, 7.124, 16.23], [5.27, 5.575, 13.614], [9.1, 3.24, 15.283], [9.252, 5.818, 6.143], [8.962, 2.128, 6.628], [6.195, 8.087, 10.338], [1.773, 4.188, 11.965], [9.746, 4.379, 5.5], [3.961, 7.389, 8.857], [6.796, 8.162, 7.404], [7.65, 5.815, 6.549], [4.055, 0.388, 7.984], [0.745, 3.134, 7.406], [3.782, 1.635, 13.204], [5.648, 6.689, 22.435], [10.301, 9.559, 19.442], [7.56, 2.868, 19.833], [7.013, 8.73, 16.852], [5.648, 2.805, 23.908], [7.239, 10.008, 19.956], [3.898, 4.101, 23.538], [2.912, 9.109, 16.806], [2.148, 2.806, 23.91], [7.4, 9.352, 23.536], [10.898, 0.322, 22.15], [7.398, 2.852, 21.954], [4.598, 5.87, 17.962], [5.651, 8.057, 23.906], [5.648, -0.002, 23.96], [5.312, 9.588, 20.078], [3.896, 2.851, 21.953], [8.177, 5.52, 15.615], [3.898, 9.352, 23.536], [6.289, 4.464, 19.622], [7.396, 4.102, 23.538], [0.46, 3.095, 19.827], [7.383, 8.187, 18.892], [4.696, 8.491, 17.615], [3.898, 0.324, 22.146], [9.232, 6.808, 20.361], [9.146, 6.688, 22.436], [10.902, 8.102, 21.949], [5.982, 1.448, 20.173], [2.446, 6.858, 20.328], [10.899, 9.349, 23.537], [1.793, 1.387, 20.321], [3.9, 5.574, 22.149], [10.462, 8.977, 14.403], [5.126, 1.693, 16.13], [2.148, 6.688, 22.434], [0.682, 2.048, 18.063], [10.255, 5.989, 15.853], [9.152, 4.036, 19.739], [9.149, 8.057, 23.907], [9.148, -0.002, 23.965], [7.509, 6.222, 19.502], [6.868, 2.615, 17.927], [1.846, 4.298, 19.954], [10.899, 2.849, 21.956], [1.239, 0.259, 18.807], [0.544, 7.773, 19.828], [5.066, 1.227, 18.198], [6.862, 0.072, 18.03], [5.65, 1.438, 22.435], [3.9, 8.101, 21.951], [2.148, 5.247, 23.961], [5.648, 5.248, 23.962], [5.673, 4.295, 17.41], [2.148, 1.438, 22.438], [9.15, 2.807, 23.911], [4.233, 3.06, 18.371], [5.55, 6.729, 20.344], [9.145, 5.247, 23.964], [7.397, 5.574, 22.148], [2.333, 8.921, 18.927], [7.402, 8.102, 21.95], [2.148, 8.056, 23.905], [7.401, 0.326, 22.148], [2.149, -0.003, 23.963], [4.169, 8.063, 19.647], [10.897, 4.102, 23.54], [4.073, 4.31, 15.852], [6.688, 4.172, 15.594], [8.77, 1.239, 20.259], [9.15, 1.439, 22.439], [10.896, 5.574, 22.15], [3.89, 4.765, 19.936], [10.192, 9.711, 12.291], [0.964, 9.87, 16.714], [6.737, 7.037, 15.717], [7.452, 1.682, 16.022], [9.574, 0.732, 15.546], [7.689, 5.537, 17.628], [4.424, 6.606, 15.543], [6.814, 2.045, 13.86], [3.254, 4.434, 12.625], [0.489, 4.657, 12.945], [5.105, 10.464, 14.118], [5.931, 9.588, 12.444], [10.841, 6.769, 18.213], [3.859, 8.965, 15.13], [8.334, 9.495, 11.298], [2.435, 2.787, 16.647], [4.985, 3.408, 14.142], [0.861, 6.954, 14.101], [8.336, 3.93, 12.535]]}, "notes_on_the_results": {"known_limit": "Where our DFT code holds a lanthanide's 4f shell in the core, it uses pslibrary's PAW files with an added f projector. That projector was set by agreement with VASP, so a repeat in VASP isn't wholly independent. "}, "run_times": ["melt and quench of 2 cells with the learned potential PET-MAD, 64 runs (164 atoms): 2,499 to 4,549 s each on 4 vCPUs (AMD EPYC, Intel Xeon).", "r²SCAN relaxation in our DFT code, 127 runs (164 atoms): 147 to 1,082 s each on 16 vCPUs (AMD EPYC, Intel Xeon).", "HSE06 single point in our DFT code, 4 runs (164 atoms): 562 to 1,181 s each on 16 vCPUs (AMD EPYC, Intel Xeon)."]}